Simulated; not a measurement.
{"formula": "Sr2CoTeO6", "space_group": "P2_1/c", "property": "vacancy", "of": {"defect": "Co vacancy", "charge": 0}, "method": {"name": "r²SCAN+U (U = 2.3 eV on Co) supercell, relaxed in a fixed cell", "program": "dft", "known_error": ""}, "notes": ["It is in an antiferromagnetic supercell of 80 atoms that repeats every 11.2 Å.", "With a U, the energy of elemental Co has a shift that is fitted to measured formation enthalpies.", "In the compound the chemical potential of Co is at most its element's, and wherever it is lower, the vacancy costs less by as much.", "Only the neutral defect was calculated, though in a crystal with a gap a charged one may cost less.", "The values leave out spin–orbit coupling.", "The remaining notes are on the crystal's structure and ground state.", "In our tests on oxides, the gap in r²SCAN with a U missed measured ones by 0.5 eV on average, and was about as often too wide as too narrow.", "r²SCAN+U can choose the wrong magnetic order, or give one to a crystal that really has none."], "caution": "Some of these results are doubtful; see the notes after them.", "values": {"formation_energy_with_its_atom_put_in_its_element_eV": 4.04, "element_as": "Co's fitted energy", "change_of_net_moment_muB": 5.0}, "structure": {"cell": {"a": 5.654, "b": 5.622, "c": 9.744, "beta": 125.37}, "sites": [["Sr", "4e", 0.2533, 0.0151, 0.7503], ["Co", "2a", 0, 0, 0], ["Te", "2d", 0.5, 0, 0.5], ["O", "4e", 0.2047, 0.0064, 0.261], ["O", "4e", 0.269, 0.7174, 0.0293], ["O", "4e", 0.3143, 0.2374, 0.0295]], "relaxed_in": "r²SCAN+U (U = 2.3 eV on Co)", "starting_structure": "a calculated one from the Materials Project"}, "ground_state": {"method": "r²SCAN+U", "program": "dft", "energy_above_hull_meV_per_atom": 0, "magnetic_order": "antiferromagnetic"}, "notes_on_the_results": {"notes": ["Those differ slightly, which adds to the error of any difference between the runs, and can by itself fail a check.", "A magnetic order or a slight distortion makes its Co atoms unlike, and this is the cheapest that was calculated.", "Relaxing moves the nearest atoms: 6 O by 0.07 Å outwards on average.", "The crystal's gap in r²SCAN+U is 2.49 eV, and the vacancy leaves 4.0 empty states in it, about 0.9 eV above the valence band, and 2.0 empty states in it, about 1.4 eV above the valence band. Further empty levels lie down to about 0.1 eV under the conduction band.", "If Co's charge in the crystal is +2, as was assumed, its vacancy leaves two holes. A U can hold them on single atoms, so relaxations were started with them on chosen atoms, and with none chosen. In the lowest, they go partly to 2 Co at 5.6 Å from the empty site. The moment within those atoms' spheres is 3.0 μB, against 2.6 in the crystal. Of the three starts, one ended in that state. The start on 2 Co at 5.6 Å ended with them partly on 2 Co at 5.6 Å, 0.07 eV higher, and with a net moment of 1.0 μB in the cell against the lowest's 5.0. The start on 1 Co at 5.6 Å and 1 Co at 7.9 Å ended with them on 1 Co at 5.6 Å and 1 Co at 7.9 Å, 0.11 eV higher, and with a net moment of 1.0 μB in the cell against the lowest's 5.0. No start put a lone hole on a single anion. Other placements may be lower.", "A learned potential (PET-OMat) gave DFT its first guesses, and found no other low minimum by pushing the atoms around this vacancy. Two further starting structures for DFT, on one of the sites, had a new bond between two of the vacancy's anions. Those gave no clearly lower form. Also relaxed: Co from a starting structure with bonded anions, 0.08 eV higher (its largest move is O's 0.19 Å); another Co, 0.11 eV higher (its largest move is O's 0.21 Å)."]}, "run_times": {"this_property": ["The learned potential PET-OMat, relaxations of a supercell with a vacancy (79 atoms, 2 defect positions): 1.7 min on 16 vCPUs (AMD EPYC).", "r²SCAN+U relaxation in a fixed cell, 11 runs (9 k-points, spin-polarised): from 90 s (80 atoms, 5 steps) to 11 min (79 atoms, 20 steps) on 16 vCPUs (AMD EPYC), summing to 65 min.", "r²SCAN+U relaxation in a fixed cell, with its SCF unconverged, 2 runs (79 atoms, 9 k-points, spin-polarised): 6.2 to 11 min each on 16 vCPUs (AMD EPYC).", "r²SCAN+U relaxation in a fixed cell, 2 runs (79 atoms, 9 k-points, spin-polarised): 2.1 h (13 steps) and 2.5 h (22 steps) on 32 vCPUs (AMD EPYC).", "r²SCAN+U single point, 2 runs (40 atoms, spin-polarised): 48 s (18 k-points) and 96 s (32 k-points) on 4 vCPUs.", "r²SCAN+U single point, 3 runs (79 atoms, 16 k-points, spin-polarised): 60 to 96 s each on 16 vCPUs (AMD EPYC), summing to 3.6 min.", "Together these used 170 vCPU-hours.", "Its runs, timed or not, include those on the perfect crystal, but not any shared ones behind its element's energy."]}}